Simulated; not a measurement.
{"material": "amorphous Hf₆₁Zr₂₁La₁₈ oxide", "family": "amorphous high-κ oxides", "design": {"base": "Hf", "second": "Zr", "second_percent": 21, "third": "La", "third_percent": 18, "fourth": null, "fourth_percent": 0, "nitrogen": 0}, "nominal_atomic_percent": {"Hf": 20.96, "La": 6.19, "O": 65.64, "Zr": 7.22}, "method": "One cell of this glass, which learned potentials quenched from the melt and DFT then relaxed. One cell's values scatter about the glass's. Springs kept the hot anions from pairing. So fast a quench leaves more disorder than a real glass has, and the composition may really crystallise or unmix. VASP then calculated the cells in r²SCAN+rVV10 at one k-point, without spin. A cell counts as relaxed if no force is over 0.15 eV/Å. A learned potential proposes how the ions follow a strain or a field, and directions in which it slides are pinned. That can leave one cell's modulus a fifth too high. The moduli are Voigt's averages, an upper bound. Neighbours are counted within 1.32 times the cation's usual distance to its three nearest anions, and their means are over the cations. The mean bond length averages each kind of bond's median. The formation energy is from the elements' crystals and molecules, whose runs had their own cutoff and k-meshes, with no correction. The electrons' responses are plain r²SCAN's. The spectrum is of independent electrons on a finer mesh, with the empty bands raised by HSE06's shift. Tauc's line is fitted where α is 30,000 to 200,000 per cm, and no gap is given where it ends well below the cells' lowest transitions. The index is at 633 nm, from ε∞ in a finite field, with that spectrum's dispersion.", "check_against_measurements": {"summary": "Against measurements on dense films and bulk glasses of oxides and oxynitrides, this method's mean error, and its root-mean-square error in a change, were: density 1% low and 5% (45 cases); Young's modulus 18% low and 21% (29 cases); index 1% high and 3% (34 cases); dielectric constant κ 3% low and 37% (76 cases); Tauc gap 13% low and 23% (31 cases, and 1 with no value). Over amorphous materials of all sorts, they were 1% high and 2% for 50 bond lengths, and 1% high and 13% for 53 coordination numbers. No formation energy or thermal conductivity was compared.", "properties": {"density": {"bar": "met", "least_change_taken_as_resolved": "12%"}, "Young's modulus": {"bar": "missed, with an error in a change of 21% (23% among films), against a bar of 11% and 64% for predicting no change", "least_change_taken_as_resolved": "26%"}, "refractive index": {"bar": "missed, with an error in a change of 4.1% among films, against a bar of 3.5% and 19% for predicting no change", "least_change_taken_as_resolved": "7%"}, "dielectric constant κ": {"bar": "missed, with an error in a change of 37% (45% among films), against a bar of 15% and 90% for predicting no change", "least_change_taken_as_resolved": "57%"}, "Tauc gap": {"bar": "missed, with an error in a change of 23%, against a bar of 9% and 39% for predicting no change", "least_change_taken_as_resolved": "26%"}, "mean bond length": {"bar": "missed, with an error in a change of 2.7% among films, against a bar of 2% and 22% for predicting no change", "least_change_taken_as_resolved": "4%"}, "mean coordination number": {"bar": "missed, with an error in a change of 13% (15% among films), against a bar of 10% and 69% for predicting no change", "least_change_taken_as_resolved": "17%"}}}, "atoms_in_the_cell": {"Hf": 21, "La": 6, "O": 65, "Zr": 7}, "density_g_per_cm3": 7.864, "youngs_modulus_gpa": 105.918, "mean_coordination": 6.441, "mean_bond_length_angstrom": 2.185, "formation_energy_ev_per_atom": -3.701, "static_dielectric_constant": 22.424, "refractive_index": 2.084, "tauc_gap_ev": 5.199, "bulk_modulus_gpa": 99.832, "shear_modulus_gpa": 40.024, "electronic_dielectric_constant": 4.21, "hse06_gap_between_levels_at_gamma_ev": 4.997, "failures": [], "structure_from_the_learned_potential": {"cubic_cell_side_angstrom": 11.028, "positions_angstrom": {"Hf": [[0.069, 10.418, 6.539], [8.464, 4.332, 2.124], [7.46, 9.351, 0.266], [5.418, 3.068, 7.752], [1.753, 0.115, 0.783], [4.155, 6.452, 8.075], [9.906, 10.997, 9.577], [0.575, 4.939, 3.366], [9.762, 2.335, 6.749], [7.132, 10.96, 7.513], [4.403, 7.742, 10.843], [3.762, 3.908, 3.219], [9.544, 7.098, 0.945], [8.814, 4.243, 9.213], [6.741, 6.05, 10.224], [7.99, 1.153, 1.538], [10.967, 2.876, 10.734], [0.509, 4.971, 7.573], [10.855, 1.497, 3.251], [5.933, 6.605, 2.718], [1.982, 7.517, 1.989]], "La": [[2.64, 1.385, 5.068], [8.09, 9.42, 4.186], [1.041, 8.085, 9.427], [3.695, 9.534, 6.907], [4.55, 10.057, 2.725], [7.491, 5.284, 5.882]], "O": [[3.739, 0.614, 1.042], [10.207, 3.422, 3.238], [8.575, 8.515, 1.856], [1.283, 8.698, 6.596], [3.625, 2.37, 7.098], [3.829, 3.57, 1.237], [1.941, 3.263, 10.045], [5.89, 3.478, 5.77], [4.644, 2.203, 3.807], [10.959, 1.213, 5.337], [6.149, 8.263, 3.705], [2.393, 5.474, 2.373], [10.324, 9.408, 8.265], [8.477, 2.857, 5.32], [7.941, 6.083, 8.466], [7.313, 2.666, 2.778], [0.352, 7.588, 0.768], [4.644, 5.541, 10.465], [4.255, 7.43, 6.475], [8.916, 10.896, 0.31], [9.168, 0.519, 3.092], [0.411, 5.361, 5.479], [0.256, 1.494, 1.15], [6.426, 7.4, 0.727], [6.859, 10.541, 2.011], [9.349, 2.339, 9.171], [2.375, 9.408, 1.55], [10.339, 9.378, 5.035], [1.816, 0.269, 7.113], [5.475, 5.048, 7.662], [0.862, 7.157, 3.65], [9.016, 7.174, 5.868], [8.675, 7.94, 10.234], [2.506, 6.804, 0.046], [0.692, 4.256, 1.076], [3.339, 8.239, 9.116], [9.411, 0.43, 7.356], [5.269, 10.892, 8.254], [1.935, 3.432, 3.929], [7.835, 10.209, 9.283], [7.522, 5.555, 3.545], [9.387, 4.31, 7.271], [9.011, 2.874, 0.718], [4.786, 5.431, 3.805], [0.408, 10.051, 10.597], [4.498, 2.445, 9.574], [7.586, 9.08, 6.817], [6.852, 0.218, 5.368], [7.073, 1.967, 7.612], [10.755, 4.692, 9.535], [0.704, 2.953, 7.305], [6.33, 1.506, 0.248], [2.793, 0.245, 9.766], [1.572, 0.533, 3.009], [3.776, 10.446, 4.81], [0.449, 1.293, 9.494], [10.698, 6.878, 7.746], [4.138, 7.607, 1.929], [9.891, 5.794, 2.456], [6.784, 3.985, 9.661], [2.267, 5.67, 8.218], [5.355, 9.602, 11.004], [8.627, 5.427, 0.101], [5.724, 7.456, 9.213], [6.486, 4.802, 1.253]], "Zr": [[8.745, 7.942, 7.968], [0.014, 7.455, 5.561], [2.246, 1.838, 8.555], [2.458, 4.771, 0.279], [6.693, 2.09, 4.664], [4.737, 0.401, 10.278], [5.574, 3.347, 0.166]]}}, "structure_relaxed_by_dft": {"cubic_cell_side_angstrom": 10.975, "positions_angstrom": {"Hf": [[0.078, 10.35, 6.491], [8.41, 4.362, 2.086], [7.422, 9.337, 0.274], [5.444, 3.004, 7.746], [1.758, 0.135, 0.669], [4.098, 6.369, 8.081], [9.863, 10.952, 9.522], [0.533, 4.918, 3.315], [9.642, 2.314, 6.716], [7.16, 10.941, 7.449], [4.345, 7.764, 10.817], [3.673, 3.903, 3.211], [9.489, 7.11, 0.936], [8.721, 4.113, 9.274], [6.633, 5.982, 10.195], [8.049, 1.168, 1.503], [10.964, 2.872, 10.707], [0.454, 4.897, 7.573], [10.893, 1.52, 3.248], [5.875, 6.59, 2.712], [1.983, 7.521, 2.008]], "La": [[2.648, 1.37, 5.078], [8.051, 9.4, 4.148], [1.012, 8.011, 9.39], [3.685, 9.451, 6.884], [4.512, 10.105, 2.681], [7.457, 5.216, 5.871]], "O": [[3.739, 0.724, 0.953], [10.098, 3.409, 3.127], [8.511, 8.492, 1.876], [1.286, 8.633, 6.575], [3.609, 2.402, 7.073], [3.796, 3.566, 1.251], [1.95, 3.286, 9.97], [5.845, 3.404, 5.752], [4.593, 2.184, 3.744], [10.918, 1.204, 5.322], [6.119, 8.252, 3.691], [2.377, 5.475, 2.384], [10.249, 9.351, 8.206], [8.423, 2.899, 5.228], [7.907, 6.003, 8.502], [7.191, 2.689, 2.622], [0.352, 7.598, 0.822], [4.539, 5.546, 10.396], [4.186, 7.331, 6.46], [8.941, 10.817, 0.324], [9.156, 0.595, 3.102], [0.383, 5.281, 5.47], [0.24, 1.484, 1.181], [6.385, 7.393, 0.718], [6.854, 10.552, 2.015], [9.406, 2.224, 9.12], [2.502, 9.352, 1.325], [10.299, 9.306, 4.997], [1.821, 0.256, 7.083], [5.459, 4.978, 7.682], [0.864, 7.12, 3.662], [8.951, 7.112, 5.854], [8.702, 7.983, 10.177], [2.468, 6.81, 0.08], [0.717, 4.251, 1.09], [3.311, 8.176, 9.056], [9.36, 0.392, 7.299], [5.261, 0.027, 8.101], [1.814, 3.319, 3.837], [7.731, 10.256, 9.284], [7.469, 5.525, 3.524], [9.31, 4.248, 7.306], [8.942, 2.939, 0.574], [4.749, 5.382, 3.809], [0.4, 9.962, 10.525], [4.481, 2.44, 9.567], [7.548, 9.045, 6.82], [6.853, 0.265, 5.322], [7.223, 2.044, 7.583], [10.652, 4.664, 9.545], [0.663, 2.883, 7.327], [6.394, 1.423, 0.176], [2.845, 0.157, 9.637], [1.617, 0.444, 2.965], [3.773, 10.389, 4.803], [0.56, 1.23, 9.612], [10.618, 6.813, 7.722], [4.119, 7.554, 1.958], [9.829, 5.814, 2.458], [6.704, 3.903, 9.681], [2.2, 5.621, 8.25], [5.334, 9.581, 10.972], [8.533, 5.441, 0.137], [5.676, 7.427, 9.175], [6.386, 4.831, 1.23]], "Zr": [[8.704, 7.849, 7.947], [0.01, 7.385, 5.541], [2.266, 1.821, 8.526], [2.488, 4.786, 0.247], [6.648, 2.099, 4.55], [4.777, 0.392, 10.155], [5.568, 3.228, 0.281]]}}, "run_times": ["melt and quench on the learned potential PET-MAD-S 1.6 (with VASP's single points, to correct its pressure), 6 runs (96 to 102 atoms): 8,803 to 19,166 s each on 4 vCPUs (AMD EPYC).", "r²SCAN+rVV10 relaxation in VASP, 6 runs (96 to 102 atoms): 482 to 1,611 s each on 16 vCPUs (AMD EPYC, Intel Xeon).", "r²SCAN response to a field in VASP, 4 runs (99 to 102 atoms): 1,453 to 4,541 s each on 16 vCPUs (AMD EPYC, Intel Xeon).", "r²SCAN+rVV10 force constants in VASP, 4 runs (99 to 102 atoms): 675 to 1,550 s each on 16 vCPUs (AMD EPYC, Intel Xeon).", "r²SCAN+rVV10 elastic constants in VASP, 6 runs (96 to 102 atoms): 1,428 to 2,042 s each on 16 vCPUs (AMD EPYC, Intel Xeon).", "HSE06 levels in VASP, 4 runs (99 to 102 atoms): 237 to 501 s each on 16 vCPUs (AMD EPYC, Intel Xeon).", "r²SCAN optical spectrum in VASP, 4 runs (99 to 102 atoms): 727 to 1,481 s each on 16 vCPUs (AMD EPYC)."]}